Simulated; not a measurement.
{"film": "amorphous In–Ga–Zn oxide (In:Ga:Zn = 2:1:3)", "defect": "one added H", "series": "Added H atoms in amorphous In–Ga–Zn oxide (In:Ga:Zn = 2:1:3), from site to site", "method": "Plane-wave PAW DFT in our DFT code, at the one k-point (¼, ¼, ¼) and at the film's own fixed lattice. r²SCAN found the structures, with the middle of a smooth cutoff at 330 eV in the searches and then at 540 eV. HSE06, DD-PBE0 and HISS are single points at those structures, at 510 eV. DD-PBE0 has 1/ε∞ = 0.26 of exact exchange, by the film's calculated ε∞, and HISS is a double range-separated hybrid. An even number of electrons was relaxed without spin, and then tested for a lower magnetic state in r²SCAN, but in the hybrids only at saddles with a narrow gap. \"HSE06, relaxed\" is no single point, but has each structure converged again in HSE06. At each charge DFT relaxed starting structures about the site, and for a full shell that stayed there a learned potential proposed more. The lowest form at the site was taken, which needn't be the lowest in the cell. Where hops were searched, it then settled, step by step, into any lower minimum that it reaches with its electrons kept, either over less than 0.2 eV or, if that minimum is no hop away, by a way no higher than its lowest hop. Values are for the settled form unless they say otherwise. H was searched throughout one sphere, of radius 3.5 Å about an O, so its forms lie at different places. At +1 it's a hydroxyl. At −1 it was searched as H⁻ on metal, and separately as a hydroxyl beside two electrons that metals trap within 4.2 Å of the H, and a level takes the lower of those in each method unless it says otherwise. That second search mostly began by drawing two metals together as the O between them made way. It had no learned potential, hops or settling, so how fast its form arises is unknown, and charge 0 wasn't started from it. A formation energy has the Fermi level at the conduction edge, counts O from ½O₂ and H from ½H₂ at rest, and has Kumagai and Oba's correction for a charge's images. A level (q/q′) is the Fermi level at which those charges tie. Levels are counted from the same method's conduction edge in the perfect cell, with its atoms at rest, so a negative one is in the gap and a positive one in the band. That edge is at Γ, from a 2×2×2 mesh. Electrons that spread over more than a quarter of the atoms are the band's, and give no value. Atoms' shares and charges, lengths and harmonic wavenumbers are r²SCAN's. A free energy adds the ideal gas and three modes for each atom that comes or goes, and no other change in the film's vibrations or edges. To see whether the glass itself had relaxed, each full shell's form was undone, with any missing O put back in the best of up to 25 holes. A form one hop away wasn't, and may include such a gain. It's the end of one of the lowest few hops, and others may end lower. In, Ga and Zn count as bonded to O within 2.65, 2.35 and 2.5 Å, and to H within 2.45, 2.2 and 2.25. A bond to O is broken or made if it passes that by 0.15 Å on both sides. Coordinates are in Å from the O, the vacant site, the H or the middle of two H.", "film's_making": "The film is modelled by 7 cubic, periodic and stoichiometric cells of 162 atoms, with no surface and no hydrogen of their own. A learned potential cooled each from a melt, at 10 K/ps from 1,900 to 700 K, at no pressure. 3 more of this film's cells were dropped for beginning to crystallise. r²SCAN relaxed the cells to zero pressure, though a cube keeps a shear stress of about 1 GPa, and aged them: it put a vacancy (neutral, and +2) or a proton at each O, or a hydride beside each metal atom, relaxed, undid that and relaxed again, and kept any form that was over 0.04 eV lower with no O–O or metal–metal bond. A wider search can still find lower ones. A sputtered or ALD film isn't made so, and its structure may differ.", "known_errors": "At 34 sites r²SCAN's search was repeated with twice the effort and another seed. Of their 60 forms, 49 kept their energy within 0.05 eV. Seven came out lower, by up to 0.4 eV (about 30% of r²SCAN's gap), and four higher, by up to 0.75. Forms in five compositions were relaxed again in cells eight times as large, in r²SCAN at the lower cutoff and with no new search. Some bare vacancies then gave their electrons to the band, and fell by 0.4 to 1.5 eV (30% of r²SCAN's gap or more), so the small cell can hold forms that a film wouldn't. They were all three neutral ones whose filled level lay within 0.3 eV of the conduction edge, three of 13 from there to 0.7, and seven of nine at +1 within 0.6, but none of 13 deeper forms. With electrons kept at the defect, 39 levels moved by 0.05 eV (root mean square; 4% of that gap), and 81 formation energies by 0.06, but 20 others, in which more than five atoms move over 0.5 Å, by 0.18 (15%). At the same structures, 16 r²SCAN levels differed in VASP by 0.04 eV, and 40 formation energies by 0.07 (root mean squares; 3 and 5% of the gap). From each method's conduction edge, 29 levels lay on average 0.57 eV higher in r²SCAN than in the RPA with G₀W₀'s edge, and 0.40 higher in HSE06 (19 and 14% of G₀W₀'s gap). DD-PBE0's and HISS's differed from the RPA's by 2 and 5% of it (root mean squares), though their gaps are 17% wider. Those tests were made before the hydroxyl was searched at −1. With about twice the starts its energy stayed within 0.05 eV at 17 of 24 sites, fell at six, by up to 0.3 eV (about 25% of r²SCAN's gap), and rose at one, by 0.4. A site then also starts from the whole cell's other minima, which lowered about one in eight, by a median of 0.3 eV and up to 1.2. Others may be missed by as much. In cells eight times as large, 20 forms with two electrons trapped beside one H were relaxed again too. Five of the nine whose filled level lay over r²SCAN's conduction edge or within 0.3 eV of it gave them to the band, but none of 11 deeper ones. With their electrons kept, their levels moved by 0.05 eV (root mean square; 3% of r²SCAN's gap). With the hydroxyl, 13 r²SCAN levels differed in VASP by 0.02 eV (2% of the gap), and 11 lay on average 0.57 eV over the RPA's, HSE06's 0.36 over, DD-PBE0's 0.04 under and HISS's 0.06 over (19, 12, 1 and 2% of G₀W₀'s gap). The correction for images puts its whole charge at the H, which by a model of two point charges lowers its level by about 0.02 eV.", "lab_check": "We found no measured thermodynamic level or formation energy of this defect in an amorphous film, so those and their trends with composition are unchecked. r²SCAN and HSE06 make H a shallow donor in crystalline ZnO, In₂O₃ and β-Ga₂O₃, as H or muonium is observed to be, while DD-PBE0 and HISS put its (+1/−1) level 0.3 eV under β-Ga₂O₃'s conduction edge. In dense amorphous InGaZnO₄ each method makes the lowest H⁺ stabler than the lowest H⁻ up to the conduction edge, in all eight cells, and in HSE06 no neutral atom was stable at any of 58 sites, as measured carriers and muons imply. A hydroxyl beside two trapped electrons, which was searched after that check, is stabler than the cell's lowest H⁺ at the edge in one of them in DD-PBE0 and HISS, and in none in r²SCAN or HSE06. With no bar set, H⁻'s filled level there (at the 50 or so sites where it stood out from the valence band) was on average 27% shallower in HSE06 than a measured state that grows with H but may be OH's, and 3 to 6% deeper in HISS and DD-PBE0. Five of hydrogen's harmonic wavenumbers in crystalline ZnO and In₂O₃ were 5.3% from measured ones in r²SCAN (root mean square, with the stretches' anharmonicity taken out), which just misses our bar of 5%. HSE06's gap of amorphous InGaZnO₄ is 21% under measured ones, and DD-PBE0's and HISS's are 8 to 9% over.", "cell": {"atoms": "In24 Ga12 Zn36 O90", "side_Å": 12.71, "film's_density_g/cm³": 6.06}, "site": "cell 5, site 106, an O that was chosen at random, apart from its cell's others", "cell's_gap_eV": {"r²SCAN": 1.19, "HSE06": 2.26, "DD-PBE0": 3.05, "HISS": 3.2, "HSE06, relaxed": 2.31}, "calculated_static_permittivity_in_the_correction": 14.4, "charges": [{"charge": "+1", "starting_structures": "56, of which 16 went to another place or bonding", "hydrogen_is": "a hydroxyl", "hydrogen": [{"nearest_O_Å": 0.973, "next_O_Å": 1.88, "between_those_O_Å": 2.79, "nearest_O's_metals": "Zn at 1.93 Å (5 O), In at 2.10 Å (6 O)", "Bader_charge_e": 0.62}], "from_the_chosen_site_Å": 3.59, "film's_change": {"furthest_move": "Ga by 1.49 Å", "move_over_0.5_Å": "1 Ga, 1 Zn and 1 O", "bonds_broken": "1 Ga–O and 1 Zn–O", "bonds_made": "1 In–O, 2 Ga–O and 1 Zn–O"}, "atoms_within_3.5_Å_xyz": "H 0.00 0.00 0.00; O 0.69 0.69 0.02; O -1.77 -0.62 0.18; O -0.16 -1.61 -1.68; Zn 0.27 2.53 0.41; Ga -2.21 0.44 1.58; In 2.72 0.51 -0.49; In -2.07 -0.47 -1.85; Ga 1.16 -2.53 -0.69; O 0.21 -2.87 0.90; O -1.26 1.99 1.90; Ga -1.57 -2.33 1.24; O 2.77 -1.57 -0.63; O -1.71 -0.96 2.66", "H's_wavenumbers_cm⁻¹": [3533, 957, 638], "formation_energy_eV": {"r²SCAN": -1.17, "HSE06": -0.89, "DD-PBE0": -0.56, "HISS": -0.49, "HSE06, relaxed": -0.83}, "of_which_the_images'_correction_in_r²SCAN_eV": 0.05, "to_add_for_a_free_energy_eV": {"for its H, against 0.05 bar of H₂": {"100 °C": 0.43}}}, {"charge": "0", "searched_without": "any start from the hydroxyl beside trapped electrons, which with one electron may be a form too, and the lowest", "starting_structures": "2, of which 1 trapped their charge elsewhere in the film and 1 gave electrons to the conduction band", "no_form": "r²SCAN found none here, and the hybrids weren't tried."}, {"charge": "−1", "searched_as": "H⁻ on metal", "starting_structures": "45, of which 11 gave electrons to the conduction band and 11 went to another place or bonding", "hydrogen_is": "H on metal", "hydrogen": [{"nearest_O_Å": 2.503, "its_metals": "In at 1.84 Å (4 O), Ga at 1.89 Å (5 O)", "Bader_charge_e": -0.45}], "from_the_chosen_site_Å": 2.75, "film's_change": {"furthest_move": "O by 1.59 Å", "move_over_0.5_Å": "1 O and 1 In", "bonds_broken": "1 In–O", "bonds_made": "1 In–O"}, "atoms_within_3.5_Å_xyz": "H 0.00 0.00 0.00; In 0.46 -1.23 -1.29; Ga 0.73 1.69 0.45; O -0.38 2.28 -0.96; Zn -2.01 1.51 0.06; O 1.43 0.82 2.06; O 2.06 -1.72 0.06; O -0.99 1.93 1.73; O -1.24 -0.74 -2.43; O 2.48 1.26 -0.64; O -3.07 -0.12 0.30; Zn -0.50 0.62 3.07; O -0.93 -2.96 0.92; In 1.97 -1.24 2.38; Zn 3.47 -0.29 0.01", "H's_wavenumbers_cm⁻¹": [1457, 777, 752], "highest_filled_Kohn–Sham_level_with_over_8%_on_H,_where_near_or_over_the_valence_edge_eV": {"HSE06": -2.14, "DD-PBE0": -2.93, "HISS": -2.99, "HSE06, relaxed": -2.18}, "formation_energy_eV": {"r²SCAN": 1.02, "HSE06": 0.92, "DD-PBE0": 0.58, "HISS": 0.63, "HSE06, relaxed": 0.89}, "of_which_the_images'_correction_in_r²SCAN_eV": 0.12, "to_add_for_a_free_energy_eV": {"for its H, against 0.05 bar of H₂": {"100 °C": 0.3}}}, {"charge": "−1", "searched_as": "a hydroxyl beside two trapped electrons", "starting_structures": "94, of which 54 gave electrons to the conduction band, 11 went to another place or bonding and 2 trapped their charge elsewhere in the film", "hydrogen_is": "a hydroxyl", "hydrogen": [{"nearest_O_Å": 0.993, "next_O_Å": 1.76, "between_those_O_Å": 2.75, "nearest_O's_metals": "In at 2.16 Å (6 O), Zn at 2.21 Å (5 O), In at 2.27 Å (6 O)", "Bader_charge_e": 0.61}], "trapped_electrons": {"of_the_highest_filled_level": "Ga with 3 O has 22% (and gains 0.72 e), In with 4 O has 15% (and gains 0.40 e)", "closest_of_those_metals": "Ga–In at 2.66 Å, against 4.22 in the perfect film"}, "from_the_chosen_site_Å": 1.06, "film's_change": {"furthest_move": "Ga by 1.29 Å", "move_over_0.5_Å": "1 Ga and 1 O", "bonds_broken": "1 Ga–O"}, "atoms_within_3.5_Å_xyz": "H 0.00 0.00 0.00; O 0.50 -0.01 0.86; O -0.94 -0.09 -1.48; Zn -1.44 -0.10 1.93; Ga -0.02 1.46 -1.92; In 1.14 -2.06 1.10; O -2.21 1.21 0.79; O 0.73 2.61 -0.54; In 1.48 1.97 1.38; O 1.77 0.63 -2.17; O 1.09 -2.37 -1.26; Zn -2.85 0.44 -0.83; Zn 2.56 -0.98 -1.36; O -0.87 -2.21 2.02; In -0.41 -1.84 -2.65; O 3.14 -1.43 0.52", "H's_wavenumbers_cm⁻¹": [3158, 1124, 948], "trapped_electrons'_Kohn–Sham_level_eV": {"r²SCAN": -0.49, "HSE06": -1.12, "DD-PBE0": -1.86, "HISS": -1.69, "HSE06, relaxed": -1.18}, "formation_energy_eV": {"r²SCAN": 0.88, "HSE06": 0.75, "DD-PBE0": 0.41, "HISS": 0.52, "HSE06, relaxed": 0.67}, "of_which_the_images'_correction_in_r²SCAN_eV": 0.09, "to_add_for_a_free_energy_eV": {"for its H, against 0.05 bar of H₂": {"100 °C": 0.44}}, "relaxed_at_+1,_in_r²SCAN_at_the_lower_cutoff": {"over_the_form_given_at_+1_eV": 0.97, "film's_furthest_atom_from_its_first_place_Å": 0.94}}], "level_(+1/−1)_from_the_conduction_edge_eV": {"r²SCAN": 1.02, "HSE06": 0.82, "DD-PBE0": 0.48, "HISS": 0.5, "HSE06, relaxed": 0.75}, "that_level_with_each_form_at_−1_eV": {"searched as H⁻ on metal": {"r²SCAN": 1.09, "HSE06": 0.91, "DD-PBE0": 0.57, "HISS": 0.56, "HSE06, relaxed": 0.86}, "searched as a hydroxyl beside two trapped electrons": {"r²SCAN": 1.02, "HSE06": 0.82, "DD-PBE0": 0.48, "HISS": 0.5, "HSE06, relaxed": 0.75}}, "stable_charge_at_the_conduction_edge,_before_any_hop": {"r²SCAN": "+1", "HSE06": "+1", "DD-PBE0": "+1", "HISS": "+1", "HSE06, relaxed": "+1"}, "those_methods_agree_on_it": true, "notes": ["At charge +1, it settled outside the places or the bonding that were searched, and the values are for where it went.", "At charge +1, the film doesn't go back once the defect is undone, but in r²SCAN stays 0.97 eV over where it began.", "In the first form at −1, the film doesn't go back once the defect is undone, but in r²SCAN stays 0.52 eV over where it began."], "note_on_the_runs": "A run of rough relaxations has up to four, with the time of all and the steps of the longest.", "run_times": ["rough r²SCAN relaxations of a search, in our DFT code, 30 runs (162 to 163 atoms): 34 to 377 s each on 8 vCPUs (AMD EPYC).", "relaxations with a learned potential, and not DFT, 2 runs (163 atoms): 8 to 10 s each on one shared H100.", "r²SCAN relaxation and single point, in our DFT code, 6 runs (162 to 163 atoms): 177 to 1,463 s each on 8 vCPUs (AMD EPYC, Intel Xeon).", "single points in HSE06, DD-PBE0, HISS, with the search for lower states, in our DFT code, 3 runs (163 atoms): 42 to 64 s each on one H100.", "HSE06 relaxation and single point, in our DFT code, 3 runs (163 atoms): 22 to 25 s each on one H100.", "r²SCAN force constants by finite differences, in our DFT code, 3 runs (163 atoms): 239 to 719 s each on 8 vCPUs (Intel Xeon).", "rough r²SCAN relaxations of a search, in our DFT code, 29 runs (162 to 163 atoms): 148 to 2,041 s each on 4 vCPUs (AMD EPYC, Intel Xeon).", "the molecule H₂ in each method, in our DFT code (2 atoms): 46 s on one H200.", "single points in HSE06, DD-PBE0, HISS, with the search for lower states, in our DFT code (162 atoms): 1,589 s on 16 vCPUs (Intel Xeon).", "HSE06 relaxation and single point, in our DFT code (162 atoms): 527 s on 16 vCPUs (Intel Xeon).", "single points in r²SCAN, HSE06, DD-PBE0, HISS, with the search for lower states, in our DFT code (162 atoms): 7,338 s on 32 vCPUs (Intel Xeon).", "single points in HSE06, with the search for lower states, in our DFT code (162 atoms): 39 s on one H100."]}